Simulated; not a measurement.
{"formula": "LaScGe2O7", "space_group": "C2", "property": "large polarons", "method": {"name": "r²SCAN, by Fröhlich's model and Feynman's solution of it, from the band masses, the Born charges and the vibrations at Γ", "program": "dft", "known_error": "In our tests on six simple semiconductors and halides, the electrons' coupling lay within 20% of the value that follows from measurements in five (listed by Devreese, arXiv:cond-mat/0004497) and was half of it in CuCl (whose measured phonon we took from memory), and holes, edges of d or f bands and compounds of Pb, Bi or Po weren't tested."}, "notes": ["Masses are in electron masses, at the polar phonons' energy from each band edge, and α is the Fröhlich coupling. The model leaves out short-range forces, which can trap a carrier whatever its α.", "Here k is in the reciprocal vectors of the cell that is given.", "The remaining notes are on the crystal's structure and ground state.", "The gap in r²SCAN is typically 20 to 30% too narrow, by our tests."], "values": {"electron_frohlich_coupling": 2.18, "electron_polaron_binding_meV": 141, "electron_polaron_mass_m_e": 0.78, "hole_frohlich_coupling": null, "hole_polaron_binding_meV": null, "hole_polaron_mass_m_e": null, "mean_longitudinal_polar_phonon_meV": 63}, "structure": {"cell": {"a": 7.082, "b": 8.912, "c": 4.857, "beta": 100.08}, "sites": [["La", "2a", 0, 0, 0], ["Sc", "2a", 0, 0.5963, 0], ["Ge", "4c", 0.2228, 0.2788, 0.4229], ["O", "2b", 0, 0.2075, 0.5], ["O", "4c", 0.115, 0.7853, 0.2654], ["O", "4c", 0.1969, 0.4443, 0.228], ["O", "4c", 0.2242, 0.6298, 0.7859]], "relaxed_in": "r²SCAN", "starting_structure": "a calculated one from the Alexandria database"}, "ground_state": {"method": "r²SCAN", "program": "dft", "energy_above_hull_meV_per_atom": 10, "magnetic_order": "none"}, "notes_on_the_results": {"notes": ["ε∞ is 3.57 and ε₀ is 12.4, and 1/ε∞ − 1/ε₀, as a mean over directions, is 0.199. The longitudinal polar modes that screen most lie between 30 and 106 meV. One mean stands for them only roughly.", "Electrons, at Γ: the conductivity mass is 0.51, and α uses ⟨√m⟩² = 0.51. Summed over the polar modes, α is 2.18, and with a mean phonon of 63 meV the length √(ħ/2mω) is 10.9 Å. The polaron is bound by 141 meV, and its mass is 0.78.", "Holes, at Γ: the conductivity mass is 1.9, and α uses ⟨√m⟩² = 2.5. Summed over the polar modes, α is 4.69, and with a mean phonon of 64 meV the length √(ħ/2mω) is 4.9 Å. The polaron is bound by 320 meV, and its mass is 21. With the band's anisotropy, the coupling is taken to add to the polaron's mass as α = 6.63 would in a round band. By direction and band, the masses run from about 0.80 to 7.9 or more, so one mass stands for them only roughly. The polaron's mass is unsure, since at so strong a coupling it rises steeply with any error in α, and the carrier may trap itself. None of these numbers for the holes counts as a value, since in r²SCAN another valley at the zone-boundary point k = (0, 1, 0.5), or a flat stretch of the band, lies within 0.05 eV of their edge, and the model leaves that out."]}, "run_times": {"this_property": ["r²SCAN DFPT Γ-point phonons, permittivity and Born charges with their ground state (11 atoms, 75 k-points, further k-points of its own for the field's response): 29 s on 16 vCPUs (AMD EPYC).", "r²SCAN single point with band energies, 4 runs (11 atoms, 75 k-points): from 11 s (bands at 5 k-points) to 27 s (bands at 105 k-points) on 4 vCPUs (AMD EPYC), summing to 62 s.", "Together these used 12 vCPU-minutes."]}}